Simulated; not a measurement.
{"formula": "YCoFeO5", "space_group": "P2_1/c", "property": "Bader charges", "method": {"name": "r²SCAN+U (U = 2.3 eV on Co and 2.5 eV on Fe), with Bader's analysis of the density", "program": "our DFT code", "known_error": "In our tests on over 100 crystals, our DFT code's and VASP's mean charges of an element differed by 0.01 e in the median, and by about 0.3 e at most, in perchlorates, where our DFT code's match a calculation with all the electrons."}, "notes": ["Sites are numbered by element in the order of the structure's list, and are given only where an element's atoms differ by 0.05 e or more.", "A Bader charge is not an oxidation state: in a salt it's usually smaller, and in an alloy it also counts how the atoms share the space.", "Our own script averages the atoms' charges, and gives any maximum of the density on a bond between two like atoms of a non-metal or metalloid to those atoms.", "The remaining notes are on the crystal's structure and ground state.", "In our tests on oxides, the gap in r²SCAN with a U missed measured ones by 0.5 eV on average, and was about as often too wide as too narrow.", "r²SCAN+U can choose the wrong magnetic order, or give one to a crystal that really has none.", "With a U, an order of the d orbitals can distort a crystal far more than it really does."], "values": {"mean_charges_e": {"Y": 2.28, "Co": 1.69, "Fe": 1.89, "O": -1.17}, "charges_of_unlike_sites_e": {"O1": -1.08, "O2": -1.21, "O3": -1.19, "O4": -1.33, "O5": -1.05}, "mean_basin_volumes_Å3": {"Y": 12.0, "Co": 6.7, "Fe": 8.5, "O": 12.0}}, "structure": {"cell": {"a": 5.674, "b": 7.24, "c": 8.473, "beta": 90.16}, "sites": [["Y", "4e", 0.0017, 0.1351, 0.1698], ["Co", "4e", 0.25, 0.501, 0.9998], ["Fe", "4e", 0.4994, 0.1116, 0.8539], ["O", "4e", 0.0054, 0.1583, 0.4438], ["O", "4e", 0.241, 0.1031, 0.7027], ["O", "4e", 0.2434, 0.6036, 0.7985], ["O", "4e", 0.2664, 0.5005, 0.5002], ["O", "4e", 0.4954, 0.6478, 0.0663]], "relaxed_in": "r²SCAN+U (U = 2.3 eV on Co and 2.5 eV on Fe)", "starting_structure": "a guess, made by putting other elements into another crystal's structure, and relaxing or resizing it with learned potentials"}, "ground_state": {"method": "r²SCAN+U", "program": "our DFT code", "energy_above_hull_meV_per_atom": 8, "magnetic_order": "antiferromagnetic"}, "notes_on_the_results": {"notes": ["The remaining notes are on the crystal's structure and ground state.", "The crystal's structure is within 0.1 Å of space group Pbam.", "The crystal's relaxation began in space group Pbam with 32 atoms in the primitive cell, and didn't keep that symmetry."]}, "run_times": {"this_property": ["Our DFT code, r²SCAN+U single point with Bader charges (64 atoms, 64 k-points, spin-polarised): 3.3 min on 16 vCPUs (AMD EPYC)."]}}